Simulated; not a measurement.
{"conductor": "Ir (fcc)", "space_group": "Fm-3m (225)", "shape": "a free-standing (111) film", "atoms_in_the_bare_cut's_repeat": "Ir10", "nominal_thickness_nm_at_r²SCAN's_lattice": 2.22, "series": ["The (111) films of Ir (fcc)"], "about": "The ballistic conductance counts the channels that are open along the current, with the atoms at rest. It's the most that this perfect periodic structure could pass, with ideal contacts, and isn't a resistivity: a real line conducts far less once it's longer than a mean free path, and roughness can scatter its surface's states most.", "method": "Plane-wave PAW DFT in VASP, in r²SCAN, PBEsol, RPBE and PBEsol+SOC, at 450 eV, with the datasets Ir, about 15 Å of vacuum and no dipole correction. The structure is r²SCAN's, and in PBEsol and RPBE it's scaled evenly to that method's own bulk volume, without being relaxed again. PBEsol+SOC adds spin–orbit coupling to PBEsol's converged potential, without further self-consistency. The self-consistent run, which gives the work function, has a Gaussian smearing of 0.06 eV, and k-points that span 60 Å or more. In its fixed potential we took the bands and their slopes at 780 k-points in r²SCAN, on a mesh that is 2 times as fine near the Fermi level. Our own script then continued each level linearly across its cell of that mesh, found the chemical potential at 300 K, and averaged the number of open channels over the electrons' energies. The bulk's values are calculated likewise, along the same direction. The nominal thickness is that of a layer that holds the conductor's atoms at the bulk's mean volume for an atom. The excess energy is at 0 K, over as much of the bulk crystal as its atoms make. 1 fΩ m² is 10⁻¹⁵ Ω m², and one quantum is 77.5 µS.", "structure_found_by": "It's a flat cut through the crystal. It keeps r²SCAN's bulk lattice along its plane, in the shortest repeat. PBEsol relaxed all its atoms, both as cut and from a shaken start with no symmetry. The shaken one ended no lower, to within 5 meV, so r²SCAN then relaxed the other. Longer repeats and other packings weren't searched, so it needn't be the lowest form, and a real film might reconstruct or break up. r²SCAN's relaxation has 0.1 eV of smearing, and k-points that span 40 Å or more. With those it also tried a start with parallel moments and one with mixed signs. No moment of 0.1 μB stayed that lowers the cell by 3 meV, so the final runs start with no spin.", "tests": "Our sums gave free electrons' exact conductance within 1% in one, two and three dimensions, but they can miscount at a node or a small gap, usually upwards, unless the mesh there is very fine. Several metals' bulk conductances are within about 1% of those that a second code, our DFT code, gave by another method, and CoSi's and CuAl2's within 3%. A finer mesh moved most tested bulks' by at most about 1%. In seven films, of Cu, Ru, Mo, NiAl, MoP, CoSi and NbAs, a cutoff of 600 eV, 5 Å more vacuum, denser k-points or a finer mesh for the bands moved r²SCAN's conductance by at most 1.1%, its excess energy by 0.4% and its work function by 0.03 eV (0.7%). ", "lab_check": "The conductance hasn't been checked against measurements. The work functions missed our check, on 24 clean faces of ten elements, in films of 1.5 nm or more, against Derry, Kern and Worth's recommended values (as arXiv:1902.07811 quotes them). On average r²SCAN's were 0.28 eV (5.9%) off, PBEsol's 0.20 eV (4.2%) and RPBE's 0.41 eV (8.7%), mostly too low, where our mark was 5%. Their changes between faces were 38 to 43% off, against a mark of 35%, though about 89% had the right sign.", "results": {"r²SCAN": {"ballistic_conductance_along": {"[10-1]": {"in_quanta_of_2e2_over_h_per_nm_of_width": 52.2, "per_area_of_the_cross_section_per_fOhm_m2": 1.82, "the_bulk's_per_fOhm_m2": 2.01, "over_the_bulk's": 0.906, "quanta_with_the_chemical_potential_shifted_by_eV": {"-0.2": 50.7, "-0.1": 51.2, "+0.1": 51.5, "+0.2": 49.5}, "conductivity_over_the_bulk's_if_all_states_had_one_lifetime": 0.729}, "[1-21]": {"in_quanta_of_2e2_over_h_per_nm_of_width": 50.1, "per_area_of_the_cross_section_per_fOhm_m2": 1.75, "the_bulk's_per_fOhm_m2": 1.99, "over_the_bulk's": 0.878, "quanta_with_the_chemical_potential_shifted_by_eV": {"-0.2": 48.7, "-0.1": 49.2, "+0.1": 49.4, "+0.2": 47.5}, "conductivity_over_the_bulk's_if_all_states_had_one_lifetime": 0.729}}, "density_of_states_at_the_chemical_potential_per_eV_and_atom_of_the_conductor": 1.08, "the_bulk's_density_of_states": 0.876, "work_function_eV": 5.54, "excess_energy_eV_per_atom": 0.202, "excess_energy_per_nominal_surface_J_m2": 2.51}, "PBEsol": {"lengths_scaled_by": 0.9951, "ballistic_conductance_along": {"[10-1]": {"in_quanta_of_2e2_over_h_per_nm_of_width": 52.2, "per_area_of_the_cross_section_per_fOhm_m2": 1.83, "the_bulk's_per_fOhm_m2": 2.04, "over_the_bulk's": 0.894, "quanta_with_the_chemical_potential_shifted_by_eV": {"-0.2": 51.0, "-0.1": 51.2, "+0.1": 51.9, "+0.2": 49.1}, "conductivity_over_the_bulk's_if_all_states_had_one_lifetime": 0.718}, "[1-21]": {"in_quanta_of_2e2_over_h_per_nm_of_width": 50.2, "per_area_of_the_cross_section_per_fOhm_m2": 1.76, "the_bulk's_per_fOhm_m2": 2.02, "over_the_bulk's": 0.868, "quanta_with_the_chemical_potential_shifted_by_eV": {"-0.2": 49.1, "-0.1": 49.3, "+0.1": 50.1, "+0.2": 47.2}, "conductivity_over_the_bulk's_if_all_states_had_one_lifetime": 0.718}}, "density_of_states_at_the_chemical_potential_per_eV_and_atom_of_the_conductor": 1.09, "the_bulk's_density_of_states": 0.895, "work_function_eV": 5.66, "excess_energy_eV_per_atom": 0.213, "excess_energy_per_nominal_surface_J_m2": 2.68}, "RPBE": {"lengths_scaled_by": 1.0091, "ballistic_conductance_along": {"[10-1]": {"in_quanta_of_2e2_over_h_per_nm_of_width": 51.7, "per_area_of_the_cross_section_per_fOhm_m2": 1.78, "the_bulk's_per_fOhm_m2": 1.99, "over_the_bulk's": 0.895, "quanta_with_the_chemical_potential_shifted_by_eV": {"-0.2": 50.5, "-0.1": 50.8, "+0.1": 51.1, "+0.2": 48.3}, "conductivity_over_the_bulk's_if_all_states_had_one_lifetime": 0.72}, "[1-21]": {"in_quanta_of_2e2_over_h_per_nm_of_width": 49.7, "per_area_of_the_cross_section_per_fOhm_m2": 1.72, "the_bulk's_per_fOhm_m2": 1.98, "over_the_bulk's": 0.869, "quanta_with_the_chemical_potential_shifted_by_eV": {"-0.2": 48.7, "-0.1": 48.9, "+0.1": 49.3, "+0.2": 46.5}, "conductivity_over_the_bulk's_if_all_states_had_one_lifetime": 0.72}}, "density_of_states_at_the_chemical_potential_per_eV_and_atom_of_the_conductor": 1.18, "the_bulk's_density_of_states": 0.967, "work_function_eV": 5.35, "excess_energy_eV_per_atom": 0.17, "excess_energy_per_nominal_surface_J_m2": 2.08}, "PBEsol+SOC": {"lengths_scaled_by": 0.9951, "ballistic_conductance_along": {"[10-1]": {"in_quanta_of_2e2_over_h_per_nm_of_width": 48.5, "per_area_of_the_cross_section_per_fOhm_m2": 1.7, "the_bulk's_per_fOhm_m2": 1.94, "over_the_bulk's": 0.875, "quanta_with_the_chemical_potential_shifted_by_eV": {"-0.2": 48.6, "-0.1": 48.8, "+0.1": 47.6, "+0.2": 46.0}, "conductivity_over_the_bulk's_if_all_states_had_one_lifetime": 0.697}, "[1-21]": {"in_quanta_of_2e2_over_h_per_nm_of_width": 46.7, "per_area_of_the_cross_section_per_fOhm_m2": 1.63, "the_bulk's_per_fOhm_m2": 1.92, "over_the_bulk's": 0.851, "quanta_with_the_chemical_potential_shifted_by_eV": {"-0.2": 47.0, "-0.1": 47.1, "+0.1": 45.9, "+0.2": 44.2}, "conductivity_over_the_bulk's_if_all_states_had_one_lifetime": 0.697}}, "density_of_states_at_the_chemical_potential_per_eV_and_atom_of_the_conductor": 1.04, "the_bulk's_density_of_states": 0.91}}, "agreement_on_the_conductance_per_area": {"[10-1]": {"range_across_methods_as_percent_of_their_mean": 7, "it_is": "below the bulk's in every method"}, "[1-21]": {"range_across_methods_as_percent_of_their_mean": 7, "it_is": "below the bulk's in every method"}}, "inside_the_film": {"about": "In r²SCAN. The shares of the conductance along [10-1] weigh each state by its projections on the atoms' spheres, which favour d orbitals.", "layers": 10, "spacings_of_the_top_layers_in_the_bulk_and_here_A": [[2.224, 2.173], [2.224, 2.212], [2.224, 2.233]], "percent_of_the_conductance_by_layer_from_the_top": [["Ir", 12.1], ["Ir", 10.3], ["Ir", 8.9], ["Ir", 9.2], ["Ir", 9.4], ["Ir", 9.4], ["Ir", 9.2], ["Ir", 8.9], ["Ir", 10.3], ["Ir", 12.1]]}, "structure_in_r²SCAN": {"repeat_A": [[2.724, 0.0, 0.0], [1.362, 2.3591, 0.0]], "currents'_directions": {"[10-1]": [1.0, 0.0, 0.0], "[1-21]": [0.0, -1.0, 0.0]}, "atoms_A": [["Ir", 0.0, 0.0, 7.549], ["Ir", 2.724, 1.573, 9.722], ["Ir", 1.362, 0.786, 11.934], ["Ir", 0.0, 0.0, 14.167], ["Ir", 2.724, 1.573, 16.387], ["Ir", 1.362, 0.786, 18.613], ["Ir", 0.0, 0.0, 20.833], ["Ir", 2.724, 1.573, 23.066], ["Ir", 1.362, 0.786, 25.278], ["Ir", 0.0, 0.0, 27.451]]}, "run_times": ["r²SCAN relaxation of a bulk crystal, in VASP, 2 runs (1 atoms): 13 to 29 s each on 16 vCPUs (AMD EPYC).", "r²SCAN bands of a bulk crystal, in VASP (1 atoms): 200 s on 16 vCPUs (AMD EPYC).", "PBEsol relaxation of a bulk crystal, in VASP, 2 runs (1 atoms): 6 to 26 s each on 16 vCPUs (AMD EPYC).", "PBEsol bands of a bulk crystal, in VASP (1 atoms): 95 s on 16 vCPUs (AMD EPYC).", "RPBE relaxation of a bulk crystal, in VASP, 2 runs (1 atoms): 7 to 15 s each on 16 vCPUs (AMD EPYC).", "RPBE bands of a bulk crystal, in VASP (1 atoms): 379 s on 16 vCPUs (AMD EPYC).", "PBEsol bands with spin–orbit coupling of a bulk crystal, in VASP (1 atoms): 740 s on 16 vCPUs (AMD EPYC).", "PBEsol relaxation of a film, in VASP, 2 runs (10 atoms): 178 to 784 s each on 16 vCPUs (AMD EPYC).", "r²SCAN relaxation of a film, in VASP (10 atoms): 614 s on 16 vCPUs (AMD EPYC).", "r²SCAN single point of a film, in VASP, 2 runs (10 atoms): 1,350 to 1,470 s each on 16 vCPUs (AMD EPYC).", "r²SCAN bands of a film, in VASP (10 atoms): 4,740 s on 16 vCPUs (Intel Xeon).", "r²SCAN single point of a bulk crystal, in VASP (1 atoms): 42 s on 16 vCPUs (AMD EPYC).", "PBEsol bands of a film, in VASP (10 atoms): 1,835 s on 16 vCPUs (AMD EPYC).", "PBEsol single point of a bulk crystal, in VASP (1 atoms): 28 s on 16 vCPUs (Intel Xeon).", "RPBE bands of a film, in VASP (10 atoms): 1,403 s on 16 vCPUs (AMD EPYC).", "RPBE single point of a bulk crystal, in VASP (1 atoms): 20 s on 16 vCPUs (Intel Xeon).", "PBEsol bands with spin–orbit coupling of a film, in VASP (10 atoms): 6,026 s on 16 vCPUs (AMD EPYC)."]}